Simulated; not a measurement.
{"formula": "Cu3SbSe3", "space_group": "Pnma", "property": "relaxed structure and ground state", "method": {"name": "vdW-DF-cx", "program": "VASP 6.6.1", "in_general": "The crystal is relaxed with density functional theory in VASP, a plane-wave PAW code, using vdW-DF-cx, a nonlocal van der Waals functional, with spin. DFT starts from a learned potential's guess (PET-MAD or PET-OMat) where that lies near the starting structure, and from the starting structure too where the guess goes far. A few collinear magnetic orders are tried wherever a moment survives, and the relaxation keeps the starting symmetry unless such an order lowers it. All this is at 0 K, for perfectly ordered crystals, without zero-point energy, spin–orbit coupling or a Hubbard U. VASP gives the energies, forces and stresses, and our own optimiser moves the atoms and the cell, with the stress corrected for the finite cutoff."}, "caution": "Some of these results are doubtful; see the notes after them.", "values": {"volume_Å3_per_atom": 20.13, "density_g_per_cm3": 6.47, "formation_energy_eV_per_atom": -0.105, "band_gap_eV": 0.42, "least_direct_gap_eV": 0.64, "magnetic_order": "none"}, "structure": {"cell": {"a": 7.981, "b": 10.528, "c": 6.707}, "sites": [["Cu", "4c", 0.1854, 0.25, 0.0618], ["Cu", "8d", 0.1, 0.0488, 0.2497], ["Sb", "4c", 0.2484, 0.25, 0.6079], ["Se", "4c", -0.0074, 0.25, 0.3645], ["Se", "8d", 0.1546, 0.0596, 0.85]], "relaxed_in": "vdW-DF-cx", "starting_structure": "a measured one from the Crystallography Open Database", "before_relaxation": {"space_group": "Pnma", "cell": {"a": 7.986, "b": 10.614, "c": 6.837}, "sites": [["Cu", "4c", 0.1912, 0.25, 0.0691], ["Cu", "8d", 0.0913, 0.0427, 0.2554], ["Sb", "4c", 0.2511, 0.25, 0.6115], ["Se", "4c", 0.006, 0.25, 0.3643], ["Se", "8d", 0.1611, 0.0658, 0.8447]]}}, "measured": ["Measured at an unlisted temperature: a = 7.986 Å, b = 10.614 Å and c = 6.837 Å (Pfitzner, Zeitschrift für anorganische und allgemeine Chemie 621, 685, 1995; COD 1536567). The relaxed volume is 2.8% smaller. In the measured cell, the relaxed fractional coordinates put every atom within 0.11 Å of its measured place. One Cu atom's 2 nearest Cu in the measured crystal lie at a mean of 2.66 Å, and in the relaxed one the same atoms lie at a mean of 2.56 Å. Either the calculation or the measurement may be at fault, since published coordinates are often much less sure than the cell."], "notes_on_the_results": {"notes": ["Relaxed Cu₃SbSe₃: space group Pnma, 28 atoms in the primitive cell, 20.13 Å³ per atom, 6.47 g/cm³", "Neighbours: Cu1 has 4 Se (2 at 2.47, 1 at 2.50 and 1 at 2.55 Å), 2 Cu at 2.56 Å and 1 Sb at 3.09 Å [CuSe₄ tetrahedron, angles 102 to 116°]. Cu2 has 4 Se (3 at 2.36 to 2.42 and 1 at 2.72 Å) and 1 Cu at 2.56 Å [CuSe₄, with angles of 83 to 129°]. Sb has 3 Se (1 at 2.61 and 2 at 2.69 Å) and 1 Cu at 3.09 Å [SbSe₃, with angles of 97 and 99°]. Se1 has 4 Cu (2 at 2.41, 1 at 2.50 and 1 at 2.55 Å) and 1 Sb at 2.61 Å. Se2 has 4 Cu at 2.36 to 2.72 Å and 1 Sb at 2.69 Å.", "DFT ends in this structure from a learned potential's guess. From the starting structure it ends in a similar one, which isn't clearly lower.", "Formation energy: −0.105 eV per atom, from fcc Cu (space group Fm-3m), rhombohedral Sb (space group R-3m) and trigonal Se (space group P3_121).", "Magnetism: no moments survive from a start with parallel spins.", "Band gap (vdW-DF-cx): 0.42 eV, indirect, from Γ to a point near k = (0, 0.23, 0.28). At their nearest, the two edges' k-points lie 0.30 Å⁻¹ apart. The least direct gap is 0.64 eV, at a point near k = (0.13, 0, 0). Here k is in the reciprocal axes of the conventional cell."]}, "run_times": {"this_calculation": ["The learned potential PET-MAD, first guess at the structure, which DFT may not use (28 atoms): 16 s on 4 vCPUs (AMD EPYC).", "VASP, vdW-DF-cx single point, 7 runs (28 atoms): from 2.8 min (12 k-points, spin-polarised, light settings) to 11 min (64 k-points) on 32 vCPUs, summing to 41 min.", "The learned potential PET-OMat, finite-difference Hessian to precondition DFT's relaxation, 3 runs (28 atoms): 10 to 12 s each on 4 vCPUs (Intel Xeon), summing to 33 s.", "VASP, vdW-DF-cx relaxation, 3 runs (28 atoms): from 7.7 min (24 k-points, 3 steps) to 17 min (12 k-points, 6 steps) on 32 vCPUs, summing to 40 min.", "VASP, vdW-DF-cx single point with band energies (28 atoms, 36 k-points, bands at 154 k-points): 26 min on 32 vCPUs (AMD EPYC).", "Together these used 57 vCPU-hours."]}}